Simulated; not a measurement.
{"formula": "Ra2PbO4", "space_group": "I4/mmm", "property": "refractive index and optical absorption", "method": {"name": "r²SCAN by independent particles, moved to HSE06's gap, without excitons, local fields, phonons or spin–orbit coupling", "program": "dft", "known_error": "In our tests on 54 crystals with direct gaps over 1.2 eV, it missed the refractive index measured below the gap by 3% on average, while Abbe numbers were about a quarter too high, and absorption near the edge was often only half the measured."}, "notes": ["If p, d or f levels of Pb form a band edge, spin–orbit coupling mixes them, which can brighten a weak or forbidden transition, though not one that parity forbids.", "The onsets share the error of HSE06's gap. In our tests on 150 semiconductors to which it gave 1 to 4 eV, HSE06 missed the measured gap by 0.3 eV on average, and was up to about 1 eV too narrow in ionic ones.", "Coordinates of k are in the reciprocal axes of the conventional cell.", "The remaining notes are on the crystal's structure and ground state.", "Rough estimates, from structures that learned potentials relaxed, put some other structures of this formula higher, and DFT didn't calculate them.", "Nearly all the compounds of Ra from which the hull is built are copies of like elements' compounds, so a missing competing phase is likelier than usual.", "The gap in r²SCAN is typically 20 to 30% too narrow, by our tests."], "caution": "Some of these results are doubtful; see the notes after them.", "structure": {"cell": {"a": 4.38, "c": 13.673}, "sites": [["Ra", "4e", 0, 0, 0.3558], ["Pb", "2a", 0, 0, 0], ["O", "4c", 0, 0.5, 0], ["O", "4e", 0, 0, 0.1579]], "relaxed_in": "r²SCAN", "starting_structure": "a guess, made by putting other elements into another crystal's structure, with its cell estimated from like compounds, by learned potentials and a fit to DFT's volumes"}, "values": {"refractive_index_at_long_wavelengths": 2.13, "electronic_permittivity": 4.52, "refractive_index_at_589_nm": 2.23, "refractive_index_at_589_nm_by_polarisation": {"across c": 2.2, "along c": 2.31}, "birefringence_at_long_wavelengths": 0.084, "birefringence_at_589_nm": 0.113, "abbe_number": null, "onset_of_direct_absorption_at_1_per_μm_eV": 2.83, "onset_above_band_gap_eV": 0.65, "onset_of_direct_absorption_at_10_per_μm_eV": 3.2, "direct_absorption_at_589_nm_per_μm": 0, "efficiency_of_an_ideal_solar_cell_0.5_μm_thick_by_direct_absorption_percent": 4.8}, "ground_state": {"method": "r²SCAN", "program": "dft", "energy_above_hull_meV_per_atom": 0, "magnetic_order": "none"}, "notes_on_the_results": {"notes": ["Every transition is moved up by 0.81 eV, which makes the least direct gap 2.83 eV, as in HSE06. The band gap in HSE06 is 2.18 eV, and without phonons nothing is absorbed between the two.", "The transition across r²SCAN's least direct gap, at a point near k = (0.06, 0, 0), is weak: its Kane energy 2|p|²/m is 0.90 eV, as a mean over polarisations (0.00 across c and 2.7 along c). The first transition at that point whose mean Kane energy is 1 eV or more lies 0.14 eV higher.", "The polarisations' onsets lie close together: their spread, from where one reaches 1 per μm to where all do, is 0.05 eV.", "Up to 10 eV, the mean ε₂, smoothed by 0.1 eV, has peaks of 2.5 at 4.3 eV, 3.0 at 5.9 eV, 4.2 at 6.8 eV and 4.0 at 9.6 eV.", "The mean index rises by 0.1160 from 656 to 486 nm, for an Abbe number of 10.6, which doesn't count, since with phonons the crystal would absorb some of that light across its indirect gap.", "Sunlight (AM1.5G) offers 10.9 mA/cm² above the band gap of 2.18 eV, of which a film 500 nm thick on a mirror, with no reflection at its front, absorbs 2.8 by direct transitions. With only the radiative loss of a perfect absorber with that gap, a film's efficiency would be 4.8%. With so indirect a gap a real film also absorbs with a phonon's help, as silicon does, and could be far more efficient.", "Spin–orbit coupling, which is left out, narrows the least direct gap by 0.07 eV, and may move the onsets by as much."]}, "run_times": {"this_property": ["HSE06 single point with band energies (7 atoms, 64 k-points, bands at 6 k-points): 11 s on 16 vCPUs (Intel Xeon).", "r²SCAN single point with independent-particle optics, 2 runs (7 atoms, 147 k-points): 9 s (1 k-point for the optics, 22 empty bands) and 82 s (37 empty bands, k·p interpolation between the k-points) on 4 vCPUs (Intel Xeon).", "Together these used 9.0 vCPU-minutes."]}}